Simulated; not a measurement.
{"formula": "Hf2ON2", "space_group": "P1", "property": "point defect", "of": {"defect": "F on O's site", "site": ["O", "1a", 0.5198, 0.995, 0.7045]}, "method": {"name": "DD-RSH-CAM supercell at one k-point, with the atoms held where r²SCAN left them after a search in PBEsol, and corrected for its size", "program": "VASP 6.6.1, with our DFT code for the band gap and the permittivities, and pydefect 0.10.1 for the correction", "known_error": "Seventeen donors' levels were 0.19 eV from measured ones on average, but the six deeper than 0.1 eV were 0.4 off and the worst 1.7."}, "notes": ["VASP then ran DD-RSH-CAM on three of the defect's structures and on the perfect cell, with the atoms held. Those are the states that were stable in r²SCAN or might become so, and the hybrid hasn't tested any other charge. The valence-band top is the perfect cell's highest level, moved by r²SCAN's step from its k-point to the true top, and the gap of 3.6 eV is DD-RSH-CAM's by our DFT code. These values leave out spin–orbit coupling, which hardly changes the ground state's gap. DD-RSH-CAM's share of exact exchange falls from 100% at short range to 15% at long range, which is the inverse of the crystal's electronic permittivity, and is half way between at 0.3 Å. Where a band edge is made of d levels whose shell isn't full, DD-RSH-CAM's gap can be far too wide: by 1 to 3 eV in the monoxides from MnO to NiO (Liu et al., 2020, J. Phys.: Condens. Matter 32, 015502). In our tests it is 0.7 eV too wide in TiO₂, whose shell is empty, and in LiCoO₂, whose cobalt has no moment, it is 6.5 eV where HSE06 gives 4.2.", "Only the nearest neighbours are listed, so longer bonds may be left out.", "The remaining notes are on the crystal's structure and ground state.", "The gap in r²SCAN is typically 20 to 30% too narrow, by our tests."], "caution": "Some of these results are doubtful; see the notes after them.", "values": {"host_band_gap_eV": 3.55, "stable_charges": [1, -1], "further_charges_may_be_stable": true, "transition_levels": [{"charges": "+1/-1", "above_valence_band_eV": 3.52, "below_conduction_band_eV": 0.03}]}, "structure": {"cell": {"a": 8.689, "b": 8.705, "c": 8.704, "alpha": 109.6, "beta": 109.45, "gamma": 109.24}, "sites": [["Hf", "1a", 0, 0, 0], ["Hf", "1a", 0.0036, 0.509, 0.5024], ["Hf", "1a", 0.0485, 0.2622, 0.7332], ["Hf", "1a", 0.2193, 0.4714, 0.1884], ["Hf", "1a", 0.2426, 0.21, 0.4716], ["Hf", "1a", 0.2614, 0.7278, 0.9696], ["Hf", "1a", 0.2842, 0.9717, 0.7633], ["Hf", "1a", 0.4716, 0.1842, 0.2251], ["Hf", "1a", 0.4976, 0.427, 0.9391], ["Hf", "1a", 0.5028, 0.9376, 0.4332], ["Hf", "1a", 0.5329, 0.755, 0.7152], ["Hf", "1a", 0.7135, 0.4679, 0.6879], ["Hf", "1a", 0.7543, 0.712, 0.4826], ["Hf", "1a", 0.7638, 0.2411, 0.983], ["Hf", "1a", 0.7929, 0.9817, 0.2628], ["Hf", "1a", 0.966, 0.6921, 0.2267], ["O", "1a", 0.2181, 0.737, 0.2147], ["O", "1a", 0.2675, 0.2728, 0.2509], ["O", "1a", 0.4764, 0.4942, 0.7071], ["O", "1a", 0.5198, 0.995, 0.7045], ["O", "1a", 0.7063, 0.6915, 0.2039], ["O", "1a", 0.7351, 0.9845, 0.0087], ["O", "1a", 0.7841, 0.9939, 0.5165], ["O", "1a", 0.9798, 0.4867, 0.7519], ["N", "1a", 0.0088, 0.2545, 0.4631], ["N", "1a", 0.023, 0.7732, 0.5079], ["N", "1a", 0.0232, 0.9498, 0.2317], ["N", "1a", 0.2067, 0.9504, 0.9643], ["N", "1a", 0.2442, 0.1803, 0.7019], ["N", "1a", 0.2885, 0.71, 0.7361], ["N", "1a", 0.2988, 0.4987, 0.9874], ["N", "1a", 0.4777, 0.6789, 0.4401], ["N", "1a", 0.4879, 0.1847, 0.4888], ["N", "1a", 0.5248, 0.9567, 0.2013], ["N", "1a", 0.5279, 0.2348, 0.0209], ["N", "1a", 0.7202, 0.4496, 0.4306], ["N", "1a", 0.7634, 0.4649, 0.9413], ["N", "1a", 0.7921, 0.7531, 0.7483], ["N", "1a", 0.9758, 0.2032, 0.9232], ["N", "1a", 0.9959, 0.4529, 0.2464]], "relaxed_in": "r²SCAN", "starting_structure": "a calculated one from the Materials Project"}, "ground_state": {"method": "r²SCAN", "program": "our DFT code", "energy_above_hull_meV_per_atom": 0, "magnetic_order": "none"}, "notes_on_the_results": {"notes": ["Charges from +1 to −1 were calculated, in a supercell of 80 atoms whose images lie 10.0 Å apart. There, at one mean-value k-point, away from Γ, VASP relaxed 13 defect structures with PBEsol, and then, with r²SCAN, the best at each charge that the defect held. A relaxation stops, often at its first step in the second functional, once it is predicted to gain under 4 meV more in the first or 8 meV in the second, and that gain is counted. One that runs out of steps may have up to 50 meV left. The size correction (after Kumagai and Oba) uses a static permittivity of 23 to 25 by axis. Of three sites it is on the one that is lowest at a charge of +1, by 0.02 and 0.15 eV in PBEsol. Its other charges were started only there, and on another site its levels may differ. Of the eight sites that O has, only three were calculated.", "As the Fermi level rises through the gap, the defect's charge goes from +1 to −1. (+1/−1) lies 3.52 eV above the valence-band top and 0.03 eV below the conduction-band bottom. It takes more than one electron at once, but there the charge 0 lies 0.02 eV higher by a hydrogen-like estimate, so near that a negative U isn't shown.", "Counting from the valence-band top, the study from r²SCAN's energies, in HSE06's gap of 3.2 eV, has (+1/0) shallow, about 0.015 eV from the conduction-band bottom by a hydrogen-like model.", "At a charge of +1, it has 4 Hf at 2.28 to 2.40 Å, 2 N at 2.69 to 2.76 Å and 1 O at 2.72 Å, where O had 4 Hf at 2.16 to 2.25 Å, 1 O at 2.74 Å and 2 N at 2.74 to 2.80 Å. At a charge of −1, it has 4 Hf at 2.22 to 2.46 Å and 1 O at 2.59 Å, where O had 4 Hf at 2.16 to 2.25 Å and 1 O at 2.74 Å.", "In DD-RSH-CAM some of the charge is in a band at a charge of 0, so that state is left out.", "At a charge of −1 the extra electrons spread widely from each of the search's usual starting structures that settled in PBEsol, whose conduction band lies too low. So four distorted starting structures were relaxed again at a k-point where that band lies 0.54 eV higher. The lowest structure that kept those electrons localised was relaxed in r²SCAN at the usual k-point, and kept them there too.", "A charge of 0 came out stable in r²SCAN, and here its energy is only an estimate, so the level that skips it may be false.", "The level (+1/−1) lies so near the conduction-band bottom that the charge −1 may not be stable.", "Another form of this crystal is 2 meV per atom lower, so this one may be unstable to a distortion that this supercell can't hold."]}, "run_times": {"this_property": ["Our DFT code, r²SCAN DFPT permittivity and Born charges with their ground state (40 atoms, 3×3×3 k-mesh, further k-points of its own for the field's response): 2.9 min on 16 vCPUs (Intel Xeon).", "Our DFT code, RPA@r²SCAN dielectric matrix at one q-point with its ground state (40 atoms, 1 k-point, 2,118 empty bands, 100 eV screening cutoff): 1.9 min on 16 vCPUs (Intel Xeon).", "Our DFT code, DD-RSH-CAM single point (40 atoms, 3×3×3 k-mesh): 14 min on 32 vCPUs (Intel Xeon).", "Our DFT code, DD-RSH-CAM's screened stand-in single point with band energies (40 atoms, 3×3×3 k-mesh, bands at 1 k-point): 18 min on 32 vCPUs (Intel Xeon).", "Our DFT code, r²SCAN single point (40 atoms, 3×3×3 k-mesh): 23 s on 16 vCPUs (AMD EPYC).", "Our DFT code, HSE06 single point with band energies (40 atoms, 3×3×3 k-mesh, bands at 1 k-point): 13 min on 32 vCPUs (Intel Xeon).", "Our DFT code, r²SCAN single point with band energies (40 atoms, 48 k-points, bands at 4 k-points): 51 s on 16 vCPUs (AMD EPYC).", "Our DFT code, r²SCAN DFPT Γ-point phonons, permittivity and Born charges with their ground state (40 atoms, 3×3×3 k-mesh, further k-points of its own for the field's response): 11 min on 16 vCPUs (AMD EPYC).", "pydefect, finite-size charge corrections, 15 runs: 2 to 3 s each on 4 vCPUs, summing to 35 s.", "Its runs, timed or not, include those on the perfect crystal, and the semilocal search for the defect's structures."]}}